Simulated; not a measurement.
{"formula": "Fr3YbF6", "space_group": "R-3m", "property": "magnetic ground state among collinear orders", "method": {"name": "r²SCAN", "program": "dft", "known_error": "On compounds of Ce, Yb and the actinides in our tests, it told rightly whether a magnet has a net moment or is an antiferromagnet in 29 of 41, and gave moments to 30 of 43 that have no magnetic order."}, "notes": ["The moments are spins alone, and a site's is that within a sphere whose radius is about 0.4 of its atom's shortest bond.", "The values with spin–orbit coupling rest on a further run, with no atom moved and the spins started along c. All the others leave it out.", "Nearly all the compounds of Fr from which the hull is built are copies of like elements' compounds, so a missing competing phase is likelier than usual.", "r²SCAN binds trivalent Yb too weakly, by about 0.6 eV for each Yb atom beyond its usual error, and divalent YbCl₂ by 0.4, in our tests against measurement. It also puts Yb's filled 4f levels too high, which narrows the gap of a compound of divalent Yb or closes it.", "Beside the open 4f shell of trivalent Ce, Eu or Yb, the gap in r²SCAN usually opens at the 4f levels, and was 4 to 8 times too narrow in our tests on five oxides.", "With spin–orbit coupling a gap in r²SCAN is usually too narrow, so it needn't be nearer the real one than the gap without."], "caution": "Some of these results are doubtful; see the notes after them.", "structure": {"cell": {"a": 6.72, "c": 19.886}, "sites": [["Fr", "3a", 0, 0, 0], ["Fr", "6c", 0, 0, 0.2233], ["Yb", "3b", 0, 0, 0.5], ["F", "18h", 0.1539, 0.8461, 0.5593]], "relaxed_in": "r²SCAN", "starting_structure": "a guess, made by putting other elements into another crystal's structure, with its cell estimated from like compounds, by learned potentials and a fit to DFT's volumes"}, "values": {"magnetic_order": "ferromagnetic", "kind_of_order_is_decided_in_this_method": false, "net_moment_μB_per_formula_unit": 1.0, "magnetisation_T": 0.045, "site_moments_μB": {"Yb": 0.96}, "with_spin_orbit": {"sizes_of_spin_moments_μB": {"Yb": 0.88}, "net_spin_moment_μB_per_formula_unit": 0.92}, "without_it_on_the_same_k_points": {"sizes_of_spin_moments_μB": {"Yb": 0.96}, "net_spin_moment_μB_per_formula_unit": 1.0}, "list_of_orders_from_another_structure_or_filling": [{"order": "spins opposed in 2/3 of the Yb–Yb pairs at 6.72 Å and 2/3 at 7.68 Å", "energy_meV_per_magnetic_atom": 0.0}, {"order": "parallel spins", "energy_meV_per_magnetic_atom": 0}, {"order": "spins opposed in none of the Yb–Yb pairs at 6.72 Å and all at 7.68 Å", "energy_meV_per_magnetic_atom": 0.0}, {"order": "spins opposed in 2/3 of the Yb–Yb pairs at 6.72 Å and 1/3 at 7.68 Å", "energy_meV_per_magnetic_atom": 0.1}]}, "ground_state": {"method": "r²SCAN", "program": "dft", "energy_above_hull_meV_per_atom": 0}, "notes_on_the_results": {"notes": ["By their coarse meshes of k-points, the list's energies can be several meV off.", "The runs in the list of orders had another structure, spin state or filling of the orbitals than the ground state, so their energies don't measure the coupling of its spins.", "The lowest orders that were compared lie within 1 meV per magnetic atom of each other, so in this method the crystal would order only below about 10 K, if at all, unless other pairs of spins couple more strongly.", "The crystal's relaxation moved far from the starting structure.", "The crystal's relaxation began in space group Fm-3m with 10 atoms in the primitive cell, and didn't keep that symmetry.", "The magnetic order is undecided, since the lowest states are too close to rank with confidence. One of them has opposed spins and no net moment, and the values are for another.", "This is the lowest state found from 12 collinear starts. The list's distances and energies, per Yb, are from rougher runs with fewer k-points, on one structure close to the final one. With the two compared states relaxed and with the full k-points, the best other state lies within 0.1 meV per Yb of it.", "The starting structure's symmetry leaves electrons in a partly filled degenerate level, so strains that split it were tried too, and led to this state.", "Parallel spins gain 674 meV per Yb on leaving the crystal's symmetry, under which the electrons share a degenerate level's orbitals equally. That comes from filling some of those orbitals rather than others, together with the distortion, and mostly from the filling if the atoms hardly move.", "Spin–orbit coupling, which the search of orders leaves out, splits an f shell's levels by itself, so the real crystal may gain nothing by distorting."]}}